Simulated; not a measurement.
{"material": "amorphous Ge₂₃Se₄₇Te₃₀", "family": "selector and phase-change alloys", "design": {"base": "Se", "second": "Te", "second_percent": 30, "third": "Ge", "third_percent": 23, "fourth": null, "fourth_percent": 0}, "nominal_atomic_percent": {"Ge": 23.0, "Se": 47.0, "Te": 30.0}, "method": "One cell of this glass, which learned potentials quenched from the melt and DFT then relaxed. One cell's values scatter about the glass's. The melts were cooled under a load, which was chosen to bring six trial glasses near their measured densities. So fast a quench leaves more disorder than a real glass has, and the composition may really crystallise or unmix. VASP then calculated the cells in r²SCAN+rVV10 at one k-point, without spin. A cell counts as relaxed if no force is over 0.15 eV/Å. A learned potential proposes how the ions follow a strain or a field, and directions in which it slides are pinned. That can leave one cell's modulus a fifth too high. The moduli are Voigt's averages, an upper bound. Neighbours are counted within 0.4 Å of the sum of their covalent radii but not across four-membered rings, and their means are over the atoms. The mean bond length averages each kind of bond's median. The formation energy is from the elements' crystals and molecules, whose runs had their own cutoff and k-meshes, with no correction. The electrons' responses are plain r²SCAN's. The spectrum is of independent electrons on a finer mesh, with the empty bands raised by HSE06's shift. Tauc's line is fitted where α is 100,000 to 400,000 per cm. The index is at 1550 nm, from that spectrum alone. The index leaves out the defects' absorption, below the Tauc gap or under 0.25 eV in r²SCAN. A nearly gapless cell's index can be a fifth from the others'.", "check_against_measurements": {"summary": "Against measurements on chalcogenide films and glasses, this method's mean error, and its root-mean-square error in a change, were: density 3% low and 4% (32 cases, and 1 with no value); Young's modulus 14% low and 20% (32 cases); index 7% high and 11% (18 cases); dielectric constant κ 4% high and 24% (8 cases, and 2 with no value); Tauc gap 22% low and 29% (27 cases). Over amorphous materials of all sorts, they were 1% high and 2% for 50 bond lengths, and 1% high and 13% for 53 coordination numbers. Between like materials the Tauc gap did no better than predicting no change. There were too few cases to judge dielectric constant κ. No formation energy or thermal conductivity was compared.", "properties": {"density": {"bar": "met", "least_change_taken_as_resolved": "10%"}, "Young's modulus": {"bar": "missed, with an error in a change of 20%, against a bar of 13% and 44% for predicting no change", "least_change_taken_as_resolved": "22%"}, "refractive index": {"bar": "missed, with an error in a change of 11%, against a bar of 3.5% and 22% for predicting no change", "least_change_taken_as_resolved": "13%"}, "mean bond length": {"bar": "missed, with an error in a change of 2.7% among films, against a bar of 2% and 22% for predicting no change", "least_change_taken_as_resolved": "4%"}, "mean coordination number": {"bar": "missed, with an error in a change of 13% (15% among films), against a bar of 10% and 69% for predicting no change", "least_change_taken_as_resolved": "17%"}}, "failed": {"Tauc gap, between like materials": "an error in a change of 29%, against a bar of 9% and 24% for predicting no change"}}, "atoms_in_the_cell": {"Ge": 23, "Se": 47, "Te": 30}, "density_g_per_cm3": 4.704, "youngs_modulus_gpa": 16.368, "mean_coordination": 2.46, "mean_bond_length_angstrom": 2.478, "formation_energy_ev_per_atom": -0.097, "refractive_index": 2.835, "tauc_gap_ev": 1.219, "bulk_modulus_gpa": 12.164, "shear_modulus_gpa": 6.415, "hse06_gap_between_levels_at_gamma_ev": 1.363, "failures": ["It gave no response to a field. Its Born charges missed their sum rule by over 0.1 e an atom, as a stalled run's can, and it is left out."], "structure_from_the_learned_potential": {"cubic_cell_side_angstrom": 14.773, "positions_angstrom": {"Ge": [[6.159, 6.55, 0.082], [11.894, 9.155, 13.311], [2.412, 11.486, 13.269], [6.788, 13.954, 7.079], [4.046, 13.408, 5.793], [9.736, 2.891, 12.548], [7.832, 0.206, 14.545], [0.419, 0.7, 10.412], [5.726, 8.316, 3.125], [12.931, 3.769, 10.958], [5.141, 13.684, 12.915], [9.26, 2.141, 6.353], [0.937, 13.857, 7.891], [11.092, 9.297, 10.403], [5.524, 7.071, 6.678], [0.037, 14.481, 13.881], [11.671, 10.097, 1.473], [9.296, 12.168, 8.79], [12.258, 4.051, 7.313], [10.865, 4.247, 3.729], [7.924, 2.81, 9.983], [12.574, 12.316, 7.206], [9.094, 7.449, 2.0]], "Se": [[11.351, 13.31, 8.988], [0.288, 4.688, 11.306], [9.614, 1.319, 10.76], [12.782, 12.08, 2.294], [7.284, 14.321, 2.009], [3.572, 13.076, 14.58], [0.086, 13.16, 9.997], [8.965, 2.893, 4.09], [7.512, 6.787, 3.625], [11.555, 4.931, 9.42], [0.155, 12.122, 13.627], [10.701, 7.553, 11.972], [8.13, 4.442, 11.709], [0.677, 0.721, 1.183], [5.921, 1.082, 13.446], [12.96, 1.465, 10.325], [8.704, 13.372, 13.043], [4.467, 8.533, 5.132], [7.044, 4.345, 0.293], [1.446, 1.088, 12.502], [11.517, 1.824, 6.938], [9.173, 10.72, 10.709], [3.577, 13.891, 3.488], [5.985, 12.051, 5.915], [10.216, 9.215, 3.174], [11.784, 3.999, 13.025], [1.755, 1.24, 8.515], [9.403, 1.968, 14.76], [4.898, 0.601, 6.83], [0.064, 6.657, 6.893], [5.712, 1.923, 9.925], [5.422, 6.774, 12.612], [4.126, 13.791, 10.784], [10.364, 10.639, 14.356], [8.672, 14.661, 5.854], [4.388, 7.024, 1.616], [13.968, 14.003, 6.282], [12.992, 10.271, 11.499], [8.2, 3.752, 7.772], [12.665, 2.738, 3.371], [7.909, 7.327, 6.643], [2.523, 12.246, 7.211], [4.581, 7.815, 8.737], [6.811, 11.997, 13.224], [7.984, 8.097, 0.001], [7.397, 13.509, 9.336], [11.15, 11.799, 5.387]], "Te": [[9.042, 10.88, 6.541], [5.099, 4.551, 6.158], [11.516, 14.087, 1.364], [14.409, 4.379, 2.509], [3.39, 11.342, 10.831], [14.301, 7.272, 11.311], [0.216, 3.118, 0.166], [8.315, 7.178, 9.147], [4.54, 4.187, 9.786], [3.953, 4.668, 12.449], [12.246, 14.603, 13.505], [13.699, 7.738, 4.8], [3.703, 2.34, 1.334], [11.123, 5.818, 5.754], [2.49, 8.992, 13.996], [11.761, 8.629, 8.021], [8.312, 12.0, 2.333], [0.037, 4.16, 6.728], [2.1, 8.182, 11.371], [14.003, 10.235, 8.053], [5.833, 10.701, 2.064], [6.569, 9.245, 9.698], [0.596, 9.895, 5.035], [13.417, 8.451, 0.479], [2.051, 10.16, 2.593], [6.061, 3.333, 2.361], [1.361, 12.799, 2.904], [10.705, 5.505, 1.481], [2.819, 2.294, 3.934], [2.784, 4.956, 4.643]]}}, "structure_relaxed_by_dft": {"cubic_cell_side_angstrom": 14.814, "positions_angstrom": {"Ge": [[6.169, 6.539, 0.102], [11.907, 9.207, 13.295], [2.372, 11.536, 13.302], [6.839, 13.973, 7.079], [4.082, 13.329, 5.839], [9.769, 2.888, 12.573], [7.87, 0.234, 14.623], [0.456, 0.786, 10.378], [5.759, 8.372, 3.152], [12.969, 3.849, 10.967], [5.157, 13.705, 12.966], [9.247, 2.178, 6.38], [0.978, 13.884, 7.891], [11.133, 9.34, 10.364], [5.449, 7.157, 6.705], [0.058, 14.646, 13.856], [11.705, 10.147, 1.457], [9.35, 12.224, 8.822], [12.267, 4.064, 7.367], [10.866, 4.322, 3.773], [7.962, 2.754, 10.01], [12.65, 12.414, 7.206], [9.11, 7.489, 1.985]], "Se": [[11.436, 13.306, 9.05], [0.289, 4.762, 11.362], [9.719, 1.325, 10.778], [12.837, 12.128, 2.242], [7.467, 14.371, 2.08], [3.588, 13.065, 14.63], [0.077, 13.266, 10.005], [8.958, 2.97, 4.136], [7.539, 6.833, 3.628], [11.555, 5.004, 9.453], [0.134, 12.291, 13.608], [10.715, 7.603, 11.953], [8.133, 4.41, 11.722], [0.703, 0.796, 1.12], [5.902, 1.073, 13.556], [13.056, 1.58, 10.212], [8.722, 13.454, 13.088], [4.458, 8.643, 5.127], [7.032, 4.33, 0.328], [1.475, 1.208, 12.467], [11.479, 1.834, 7.0], [9.191, 10.73, 10.696], [3.571, 13.845, 3.552], [6.085, 12.02, 5.948], [10.232, 9.264, 3.152], [11.853, 3.914, 13.064], [1.861, 1.207, 8.486], [9.437, 2.011, 14.802], [4.9, 0.512, 6.868], [0.053, 6.581, 6.979], [5.788, 1.789, 10.021], [5.38, 6.744, 12.672], [4.121, 13.797, 10.841], [10.399, 10.688, 14.384], [8.658, 14.751, 5.793], [4.423, 7.086, 1.646], [14.056, 14.086, 6.262], [13.026, 10.316, 11.479], [8.135, 3.739, 7.812], [12.668, 2.813, 3.444], [7.84, 7.352, 6.734], [2.522, 12.205, 7.261], [4.5, 7.886, 8.781], [6.855, 12.057, 13.32], [8.033, 8.073, 14.77], [7.47, 13.596, 9.345], [11.199, 11.906, 5.401]], "Te": [[9.129, 10.943, 6.571], [4.981, 4.642, 6.196], [11.637, 14.172, 1.295], [14.461, 4.404, 2.565], [3.322, 11.362, 10.865], [14.336, 7.335, 11.307], [0.136, 3.204, 0.178], [8.165, 7.137, 9.258], [4.483, 3.983, 9.956], [3.927, 4.637, 12.557], [12.287, 14.594, 13.475], [13.775, 7.706, 4.892], [3.817, 2.052, 1.388], [11.122, 5.86, 5.838], [2.526, 9.035, 14.01], [11.908, 8.719, 7.976], [8.365, 12.001, 2.336], [14.808, 4.089, 6.729], [2.121, 8.219, 11.407], [14.089, 10.363, 8.062], [5.881, 10.702, 1.973], [6.488, 9.252, 9.758], [0.696, 9.821, 5.074], [13.45, 8.497, 0.4], [2.001, 10.101, 2.552], [6.077, 3.279, 2.389], [1.385, 12.754, 2.878], [10.732, 5.544, 1.502], [2.845, 2.202, 3.988], [2.69, 4.888, 4.615]]}}, "run_times": ["melt and quench on a learned NEP in LAMMPS, and an anneal on PET-MAD-S 1.6, 6 runs (100 atoms): 923 to 1,603 s each on 4 vCPUs (AMD EPYC).", "r²SCAN+rVV10 relaxation in VASP, 6 runs (100 atoms): 519 to 2,143 s each on 16 vCPUs (AMD EPYC, Intel Xeon).", "r²SCAN response to a field in VASP, 4 runs (100 atoms): 2,645 to 12,411 s each on 16 vCPUs (AMD EPYC).", "r²SCAN+rVV10 force constants in VASP, 3 runs (100 atoms): 581 to 855 s each on 16 vCPUs (AMD EPYC).", "r²SCAN+rVV10 elastic constants in VASP, 6 runs (100 atoms): 899 to 2,719 s each on 16 vCPUs (AMD EPYC, Intel Xeon).", "HSE06 levels in VASP, 4 runs (100 atoms): 174 to 472 s each on 16 vCPUs (AMD EPYC, Intel Xeon).", "r²SCAN optical spectrum in VASP, 4 runs (100 atoms): 821 to 1,226 s each on 16 vCPUs (AMD EPYC)."]}